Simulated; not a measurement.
{"formula": "FeGeAsO", "space_group": "P4/nmm", "property": "surface energy and work function", "of": {"face": "(1 0 0)", "termination": "FeGeAsO, with FeGeAsO at 2.06 Å beneath it as cut"}, "method": {"name": "r²SCAN+rVV10 on a slab", "program": "dft"}, "notes": ["The cut breaks 5.5 Fe–O (2.06 Å) and 5.5 Ge–As (2.54 Å) bonds per nm², for the two new faces together.", "The slab is bare and stoichiometric. A learned potential (PET-OMat) chose its cut and starting positions, from which r²SCAN+rVV10 relaxed it, with its middle held.", "The remaining notes are on the crystal's structure and ground state.", "r²SCAN+rVV10 can give a metal moments that are too large, or that the real one lacks, and can choose the wrong order."], "caution": "The crystal's structure or ground state is in some doubt; see the notes after the results.", "values": {"surface_energy_J_per_m2": null, "work_function_eV": null}, "structure": {"origin_choice": 2, "cell": {"a": 4.118, "c": 8.888}, "sites": [["Fe", "2c", 0.25, 0.25, 0.4969], ["Ge", "2a", 0.75, 0.25, 0], ["As", "2c", 0.25, 0.25, 0.8326], ["O", "2b", 0.75, 0.25, 0.5]], "relaxed_in": "r²SCAN+rVV10", "starting_structure": "a calculated one from the Open Quantum Materials Database", "slab": {"atoms": 64, "thickness_A": 16.5, "surface_cell": {"a": 8.24, "b": 9.8, "gamma": 114.9}}}, "ground_state": {"method": "r²SCAN+rVV10", "program": "dft", "energy_above_hull_meV_per_atom": 460, "magnetic_order": "antiferromagnetic"}, "notes_on_the_results": {"notes": ["The relaxed slab lies lower in energy than the crystal, so it has found another structure. So its figures are unreliable, and none is given as a value.", "The remaining notes are on the crystal's structure and ground state.", "In its magnetic order, a distortion strains the crystal by up to 0.4%, which is averaged out in the structure that is given."], "on_the_method": {"known_error": "None applies, since it gives no value."}}, "run_times": {"this_property": ["The learned potential PET-OMat, first guess at the structure, which DFT may not use (16 atoms): 8 s on 4 vCPUs (AMD EPYC).", "The learned potential PET-OMat, screening and relaxations of candidate slabs, 4 runs: from 10 s (at most 109 atoms) to 9.4 min (at most 96 atoms, 9 faces) on 16 vCPUs (AMD EPYC), summing to 13 min.", "r²SCAN+rVV10 relaxation in a fixed cell, 3 runs (spin-polarised, cell with vacuum): from 1.9 min (32 atoms, 49 k-points, 5 steps) to 17 min (64 atoms, 20 k-points, 15 steps) on 16 vCPUs (Intel Xeon), summing to 35 min.", "r²SCAN+rVV10 single point, 6 runs (spin-polarised): from 78 s (16 atoms, 800 k-points) to 4.0 min (16 atoms, 672 k-points) on 16 vCPUs, summing to 16 min.", "Together these used 17 vCPU-hours.", "These runs were for 3 cuts of its faces together."]}}